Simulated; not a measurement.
{"formula": "C10H10F2O6", "space_group": "P-1", "property": "band gap", "method": {"name": "HSE06, without phonons or spin–orbit coupling, but for the values that name the coupling", "program": "dft", "known_error": "In our tests on crystals of molecules or rare-gas atoms, HSE06's gap was 2 to 4.6 eV narrower than our G₀W₀'s and 3.8 narrower than one measured band gap, though 0.3 above one edge of absorption."}, "notes": ["Coordinates of k are in the reciprocal axes of the conventional cell."], "structure": {"cell": {"a": 7.257, "b": 7.378, "c": 9.942, "alpha": 76.73, "beta": 77.93, "gamma": 87.95}, "sites": [["C", "2i", 0.0602, 0.3359, 0.2465], ["C", "2i", 0.0659, 0.986, 0.7409], ["C", "2i", 0.1149, 0.7807, 0.7446], ["C", "2i", 0.1811, 0.0832, 0.8111], ["C", "2i", 0.1844, 0.5782, 0.3229], ["C", "2i", 0.2139, 0.6927, 0.8657], ["C", "2i", 0.2324, 0.9534, 0.5248], ["C", "2i", 0.3276, 0.4849, 0.4049], ["C", "2i", 0.3234, 0.0042, 0.8675], ["C", "2i", 0.3819, 0.8069, 0.8705], ["H", "2i", 0.0852, -0.0033, 0.2257], ["H", "2i", 0.1131, 0.688, 0.3696], ["H", "2i", 0.1464, 0.2276, 0.8103], ["H", "2i", 0.2461, 0.6312, 0.2115], ["H", "2i", 0.2646, 0.4382, 0.5167], ["H", "2i", 0.3922, 0.3671, 0.3648], ["H", "2i", 0.4067, 0.0833, 0.9136], ["H", "2i", 0.4378, 0.5873, 0.3939], ["H", "2i", 0.4327, 0.3312, 0.0344], ["H", "2i", 0.492, 0.8039, 0.7772], ["O", "2i", 0.0285, 0.4508, 0.3319], ["O", "2i", 0.1132, 0.066, 0.5881], ["O", "2i", 0.205, 0.3205, 0.1645], ["O", "2i", 0.2487, 0.7887, 0.6155], ["O", "2i", 0.3129, 0.9902, 0.4037], ["O", "2i", 0.4474, 0.7256, 0.9946], ["F", "2i", 0.0856, 0.6742, 0.9894], ["F", "2i", 0.2688, 0.5174, 0.853]], "relaxed_in": "r²SCAN+rVV10", "starting_structure": "a measured one from the Crystallography Open Database"}, "values": {"band_gap_eV": 6.09, "gap_type": "indirect", "valence_top_at": "Γ", "conduction_bottom_at": "zone-boundary point k = (0.5, −0.5, 0)", "least_direct_gap_eV": 6.15, "least_direct_gap_at": "zone-boundary point k = (0.5, −0.5, 0)", "band_gap_with_spin_orbit_eV": 6.09}, "ground_state": {"method": "r²SCAN+rVV10", "program": "dft", "energy_above_hull_meV_per_atom": 267, "band_gap_eV": 4.88, "magnetic_order": "none"}, "notes_on_the_results": {"notes": ["Spin–orbit coupling doesn't change the gap in r²SCAN on this structure, and so is taken not to change HSE06's.", "The remaining notes are on the crystal's structure and ground state.", "Its volume ends 5% smaller than in the measured structure from which it began. The calculation leaves out thermal and zero-point expansion."]}, "run_times": {"this_property": ["HSE06 single point with band energies (56 atoms, 12 k-points, bands at 9 k-points): 29 s on 16 vCPUs (AMD EPYC).", "r²SCAN single point, 2 runs (56 atoms): 10 s (24 k-points) and 32 s (75 k-points) on 16 vCPUs (Intel Xeon).", "r²SCAN single point with band energies, 3 runs (56 atoms, 24 k-points): from 12 s (bands at 15 k-points) to 36 s (bands at 75 k-points) on 16 vCPUs, summing to 68 s.", "r²SCAN+SOC single point with band energies (56 atoms, 24 k-points, with a search for the band edges over many further k-points): 39 s on 16 vCPUs (Intel Xeon).", "Together these used 47 vCPU-minutes.", "Of these, the runs added for a study of the band edges with spin–orbit coupling (methods run: r²SCAN, r²SCAN+SOC) used 40 vCPU-minutes.", "A calculation may also rest on runs that weren't added for it."]}}